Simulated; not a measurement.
{"formula": "ScVCo2Sb2", "space_group": "Pmn2_1", "property": "Bader charges", "method": {"name": "r²SCAN, with Bader's analysis of the density", "program": "our DFT code", "known_error": "In our tests on over 100 crystals, our DFT code's and VASP's mean charges of an element differed by 0.01 e in the median, and by about 0.3 e at most, in perchlorates, where our DFT code's match a calculation with all the electrons."}, "notes": ["Sites are numbered by element in the order of the structure's list, and are given only where an element's atoms differ by 0.05 e or more.", "A Bader charge is not an oxidation state: in a salt it's usually smaller, and in an alloy it also counts how the atoms share the space.", "Our own script averages the atoms' charges, and gives any maximum of the density on a bond between two like atoms of a non-metal or metalloid to those atoms.", "The values leave out spin–orbit coupling."], "caution": "The crystal's structure or ground state is in some doubt; see the notes after the results.", "values": {"mean_charges_e": {"Sc": 1.51, "V": 1.08, "Co": -0.83, "Sb": -0.47}, "charges_of_unlike_sites_e": {"Co1": -0.79, "Co2": -0.87, "Sb1": -0.57, "Sb2": -0.36}, "mean_basin_volumes_Å3": {"Sc": 10.8, "V": 11.4, "Co": 15.4, "Sb": 24.8}}, "structure": {"cell": {"a": 4.186, "b": 8.305, "c": 5.901}, "sites": [["Sc", "2a", 0, 0.1247, 0], ["V", "2a", 0, 0.6245, 0.0271], ["Co", "2a", 0, 0.3886, 0.2783], ["Co", "2a", 0, 0.8507, 0.2396], ["Sb", "2a", 0, 0.1278, 0.4988], ["Sb", "2a", 0, 0.6227, 0.5309]], "relaxed_in": "r²SCAN", "starting_structure": "a calculated one from the Open Quantum Materials Database"}, "ground_state": {"method": "r²SCAN", "program": "our DFT code", "energy_above_hull_meV_per_atom": 0, "magnetic_order": "none"}, "notes_on_the_results": {"notes": ["The remaining notes are on the crystal's structure and ground state.", "Without spin–orbit coupling, a narrow gap in r²SCAN of a compound of Sb, Te, Hg or Tl can be too wide as well as too narrow."]}, "run_times": {"this_property": ["Our DFT code, r²SCAN single point with Bader charges (12 atoms, 200 k-points): 63 s on 4 vCPUs (AMD EPYC)."]}}